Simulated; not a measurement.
{"formula": "SrBi2O4", "space_group": "C2/m", "property": "point defect", "of": {"defect": "O vacancy", "site": ["O", "4i", 0.3267, 0, 0.5764]}, "method": {"name": "r²SCAN+rVV10 supercell at one k-point, searched from several starting structures in PBEsol, corrected for its size, and set against HSE06's band edges, with the energies of the states that are stable or nearly so from a larger supercell of 140 atoms", "program": "VASP 6.6.1, with our DFT code for the band edges and the permittivity, and pydefect 0.10.1 for the correction", "known_error": "Seven anion vacancies' levels were 0.6 eV from measured ones on average; formation energies were 0.5 eV off for Schottky and Frenkel pairs, nearly all in halides, and a like calculation of neutral oxygen vacancies was 0.8 eV off; those tests had no larger supercell."}, "notes": ["The remaining notes are on the crystal's structure and ground state.", "Without spin–orbit coupling, a wide gap in r²SCAN+rVV10 of an oxide of Bi is typically within about 10% of the measured edge of absorption.", "With spin–orbit coupling a gap in r²SCAN+rVV10 is usually too narrow, so it needn't be nearer the real one than the gap without."], "caution": "Some of these results are doubtful; see the notes after them.", "values": {"host_band_gap_eV": 3.73, "stable_charges": [2, 1, 0], "further_charges_may_be_stable": true, "transition_levels": [{"charges": "+2/+1", "above_valence_band_eV": 2.24, "below_conduction_band_eV": 1.49}, {"charges": "+1/0", "above_valence_band_eV": 2.25, "below_conduction_band_eV": 1.48}], "formation_energy_with_fermi_level_at_valence_band_top_eV": {"+2": -3.13, "+1": -0.89, "0": 1.35}, "formation_energy_with_fermi_level_in_mid_gap_eV": 0.6, "growth_for_these_energies": {"favours_the_defect": "most", "chemical_potentials_from_elements_at_0_K_eV": {"O": -2.36}, "in_equilibrium_with": ["elemental Bi", "solid Sr₂Bi₂O₅ from the Materials Project"]}, "opposite_growth": {"chemical_potentials_from_elements_at_0_K_eV": {"O": -1.1}, "in_equilibrium_with": ["O₂ gas at 1000 K and 1 bar"], "adds_to_formation_energy_eV": 1.26}, "unpaired_electrons": {"+2": 0, "+1": 1, "0": 0}, "capture_of_a_carrier": {"charge_before": 1, "captures": "hole", "zero_phonon_line_eV": 2.24, "relaxation_energy_eV": 1.73, "mean_phonon_energy_meV": 23, "huang_rhys_factor": 73.8, "classical_barrier_to_nonradiative_capture_eV": 0.04, "emission_peak_if_radiative_eV": null, "emission_width_at_300_K_eV": null}}, "structure": {"cell": {"a": 19.22, "b": 4.328, "c": 5.991, "beta": 93.55}, "sites": [["Sr", "4i", 0.2349, 0, 0.2605], ["Bi", "4i", 0.101, 0, 0.8121], ["Bi", "4i", 0.4248, 0, 0.7258], ["O", "4i", 0.0914, 0, 0.1713], ["O", "4i", 0.2056, 0, 0.8501], ["O", "4i", 0.3267, 0, 0.5764], ["O", "4i", 0.4057, 0, 0.0739]], "relaxed_in": "r²SCAN+rVV10", "starting_structure": "a calculated one from the Materials Project"}, "ground_state": {"method": "r²SCAN+rVV10", "program": "our DFT code", "energy_above_hull_meV_per_atom": 0, "magnetic_order": "none"}, "notes_on_the_results": {"notes": ["Charges from +2 to −2 were calculated, in a supercell of 56 atoms whose images lie 10.5 Å apart. There, at one mean-value k-point, away from Γ, VASP relaxed 30 defect structures with PBEsol, and then, with r²SCAN+rVV10, the best at each charge that the defect held. A relaxation stops, often at its first step in the second functional, once it is predicted to gain under 4 meV more in the first or 8 meV in the second, and that gain is counted. One that runs out of steps may have up to 50 meV left. The size correction (after Kumagai and Oba) uses a static permittivity of 9 to 26 by axis. Each of three sites of O had its own search through the charges. The numbers here are for the site O3, on which the defect costs least in r²SCAN+rVV10, to within 0.1 eV, in mid-gap. Of the four sites that O has, only three were calculated.", "Aligned by the mean electrostatic potential, HSE06's valence-band top lies 0.52 eV below r²SCAN+rVV10's, and its conduction-band bottom 0.18 eV above r²SCAN+rVV10's, whose gap is 3.03 eV with the supercell's settings. These values leave out spin–orbit coupling, which narrows the ground state's gap by 0.17 eV. Unless it is said below, a deep level stays put while those edges move, so its depth changes by that edge's shift.", "With r²SCAN+rVV10, VASP also relaxed the states that are stable or nearly so in a larger supercell, of 140 atoms whose images lie 14.5 Å apart, and corrected them likewise. That changed their energies by +0.15 eV at +2, +0.01 eV at +1, −0.03 eV at 0 and −0.19 eV at −2. The results include those changes, while the structures, the relaxation that follows a capture and any other state's energy are the first cell's. Counting from the valence-band top, the first cell alone gave (+2/0) at 2.33 eV. A still larger cell might move (+2/+1) and the formation energy by up to as much again, either way.", "At a charge of +2, its nearest Bi (at first 2.04 Å away) moves about 0.35 Å outwards. At a charge of +1, with one unpaired electron and 69% of the atoms' spin on one Bi, its nearest Bi (at first 2.04 Å away) moves about 0.05 Å inwards. At a charge of 0, its nearest Bi (at first 2.04 Å away) moves about 0.15 Å inwards.", "At a charge of +1 the defect can capture a hole from the valence-band top, which frees 2.24 eV. The atoms then move, by 8.1 amu^½ Å in mass-weighted distance, and give 1.73 eV to phonons, so the emission peaks at 0.52 eV. Of that relaxation, 0.36 eV is the correction for the cell's size, mostly for the ions' polarisation beyond it. The motion and its forces are only those within the cell. By the forces that set off that motion, the phonons' mean energy is 23 meV, and so the Huang–Rhys factor is 74. That makes the band 0.47 eV wide at half its height in the cold, and 0.73 eV at 300 K. The two states' parabolas cross 0.04 eV up, which is the classical barrier to capture without light. Any error in HSE06's gap passes into these energies. Stiff modes rule the phonons' mean energy, so the Huang–Rhys factor is a lower bound. By these energies so much of what the capture frees goes to phonons that it would hardly give light, so its peak and width are only for information. The hole is taken from its band's edge, though by this method it first traps itself in this crystal, by 0.41 eV, which would lower the zero-phonon line by as much. In our tests in GaN, this method's emission peaks were 0.15 to 0.9 eV too low.", "The levels on the other sites are only for information, and are from r²SCAN+rVV10's energies in the first supercell, counted from HSE06's valence-band top. On O2 it costs 0.18 eV more in mid-gap, and has (+2/+1) at 2.00 eV; (+1/0) at 2.18 eV. On O1 it costs 0.29 eV more in mid-gap, and has (+2/+1) at 2.17 eV; (+1/0) at 2.30 eV. Another site is within 0.1 eV of the cheapest somewhere in the gap, and its deepest level may differ from the reported site's by over 0.25 eV, so the real crystal may have both sites' levels.", "These further numbers aren't settled. A state at a charge of −2 isn't counted, since a carrier is too loosely held for this method to be trusted on its energy. If it is counted, then by r²SCAN+rVV10's own states, at +2, +1, 0, −1 and −2, (0/−2) lies 0.03 eV below the conduction-band bottom. A carrier in a wide orbital is counted from its band edge there, and moves with it from r²SCAN to HSE06. The energy of so spread an electron depends on the cell. At its one k-point, the perfect crystal's lowest empty level lies 0.02 eV above the conduction-band bottom.", "O₂ is taken as no richer than at 1000 K and 1 bar, and all else is at 0 K. With the Fermi level less than 1.57 eV above the valence-band top its energy is below zero, so it would form until it had pushed the Fermi level back.", "The charge +1 is stable by only 0.01 eV, which is within this method's error, so it may not be stable at all. An element's sites are numbered in the order in which the structure lists them. In such a compound of Bi, HSE06's gap may be too wide as well as too narrow, and the levels' depths err with it. The edges' error also passes into the formation energies of charged states, and of those with a shallow or localised carrier."]}, "run_times": {"this_property": ["Our DFT code, r²SCAN single point, 2 runs (14 atoms): 7 s (36 k-points) and 18 s (160 k-points) on 4 vCPUs (AMD EPYC).", "Our DFT code, r²SCAN single point with band energies (14 atoms, 36 k-points, bands at 94 k-points): 7 s on 16 vCPUs (AMD EPYC).", "Our DFT code, r²SCAN single point with band energies, 3 runs (14 atoms): from 8 s (100 k-points, bands at 4 k-points) to 13 s (36 k-points, bands at 32 k-points) on 4 vCPUs (AMD EPYC), summing to 32 s.", "Our DFT code, HSE06 single point with band energies (14 atoms, 25 k-points, bands at 9 k-points): 52 s on 16 vCPUs (AMD EPYC).", "Our DFT code, r²SCAN DFPT Γ-point phonons, permittivity and Born charges with their ground state (14 atoms, 36 k-points, further k-points of its own for the field's response): 56 s on 4 vCPUs (AMD EPYC 9R45).", "pydefect, finite-size charge corrections, 37 runs: 2 to 4 s each on 4 vCPUs, summing to 1.7 min.", "Its runs, timed or not, include those on the perfect crystal, and any on an element, but not those behind its hull of competing phases."]}}